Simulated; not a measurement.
{"formula": "Mg14NbBi", "space_group": "P-6m2", "property": "magnetic ground state among collinear orders", "method": {"name": "r²SCAN", "program": "dft", "known_error": "On metals with no moment on V to Ni or in an f shell in our tests, it told rightly whether a magnet has a net moment or is an antiferromagnet in 4 of 7, gave moments to 7 of 18 that have no magnetic order, and made weak magnets' moments several times too large. Its competing phases and elements may have used any of our builds. Put on one zero, their energies agreed within 0.13 meV per atom in nine of ten, but about one magnetic run in fifty ended in another state."}, "notes": ["The moments are spins alone, and a site's is that within a sphere whose radius is about 0.4 of its atom's shortest bond.", "The values with spin–orbit coupling rest on a further run, with no atom moved and the spins started along c. All the others leave it out.", "r²SCAN can give a metal moments that are too large, or that the real one lacks, and can choose the wrong order."], "caution": "Some of these results are doubtful; see the notes after them.", "structure": {"cell": {"a": 6.346, "c": 10.245}, "sites": [["Mg", "2g", 0, 0, 0.2481], ["Mg", "3j", 0.8325, 0.1675, 0], ["Mg", "3k", 0.8337, 0.1663, 0.5], ["Mg", "6n", 0.4968, 0.5032, 0.2419], ["Nb", "1c", "1/3", "2/3", 0], ["Bi", "1d", "1/3", "2/3", 0.5]], "relaxed_in": "r²SCAN", "starting_structure": "a calculated one from the Alexandria database"}, "values": {"magnetic_order": "antiferromagnetic", "kind_of_order_is_decided_in_this_method": true, "net_moment_μB_per_formula_unit": 0.0, "site_moments_μB": {"Nb": [1.29, -1.29]}, "with_spin_orbit": {"sizes_of_spin_moments_μB": {"Nb": 1.27}}, "without_it_on_the_same_k_points": {"sizes_of_spin_moments_μB": {"Nb": 1.28}}, "list_of_orders": [{"order": "the ground state's order (spins opposed in 2/3 of the Nb–Nb pairs at 6.34 Å and all at 10.22 Å)", "energy_meV_per_magnetic_atom": -44}, {"order": "spins opposed in 2/3 of the Nb–Nb pairs at 6.34 Å and none at 10.22 Å", "energy_meV_per_magnetic_atom": -35}, {"order": "parallel spins (0.8 μB on Nb)", "energy_meV_per_magnetic_atom": 0}, {"order": "spins opposed in none of the Nb–Nb pairs at 6.34 Å and all at 10.22 Å (0.8 μB on Nb)", "energy_meV_per_magnetic_atom": 2.6}]}, "ground_state": {"method": "r²SCAN", "program": "dft", "energy_above_hull_meV_per_atom": 94}, "notes_on_the_results": {"notes": ["By their coarse meshes of k-points, the list's energies can be several meV off.", "Learned potentials relaxed some other structures of this formula and put them higher, and DFT didn't calculate them, so one may still be lower.", "Spins are opposed in 2/3 of the Nb–Nb pairs at 6.35 Å. The spins form alternating (101) layers, 4.8 Å apart.", "This is the lowest state found from six collinear starts. The list's distances and energies, per Nb, are from rougher runs with fewer k-points, on the structure relaxed from parallel spins. With the two compared states relaxed and with the full k-points, this state lies 33 meV per Nb below parallel spins. The list leaves out the state without moments, which lies at +27.", "By our own fit to the orders' energies, the Nb–Nb pairs at 6.34 Å favour opposed spins, yet this order has 1/3 of them parallel. So a non-collinear order, which this search leaves out, is likely to be lower.", "In its magnetic order, a distortion shifts atoms by up to 0.02 Å, which is averaged out in the structure that is given."]}}